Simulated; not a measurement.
{"formula": "Mn3Co20B6", "space_group": "Fm-3m", "property": "thermal expansion", "method": {"name": "the quasi-harmonic approximation to first order (Grüneisen's relation), by finite displacements in r²SCAN", "program": "The DFT code for the forces and stresses, with our own scripts for the phonons and their sums", "known_error": "In our test of r²SCAN on 24 metals, mostly elements, the mean coefficient near 300 K was typically 10% from the measured one, and nine in ten were within 27%."}, "notes": ["The phonons are frozen waves at one special wavevector, in a supercell of 58 atoms, with the crystal pulled and pushed by up to 0.8%.", "The modes and the stiffness are kept as at 0 K, so above 300 K a real crystal's coefficient usually rises further than these do.", "The full quasi-harmonic approximation, which lets the crystal soften as it swells, is no surer than the first order. Here the full approximation takes each frequency as a straight line in the strain. In our test on seven cubic crystals, a fifth to a third of its rise over the first-order value came from that simplification.", "In our test, a finer set of wavevectors typically moved the Grüneisen parameter of a group of modes by under 0.1, but by up to 0.4, and its mean frequency by up to 6%.", "The listed modes are at the volume of 0 K, and their Grüneisen parameters are for pressure from all sides. A single mode's is less sure than a group's, above all at a low frequency.", "Left out are defects, melting and other changes of phase, and any anharmonicity beyond the modes' shift with strain.", "The spins are held in their order of 0 K at every temperature, so the change of volume as that order is lost, as in Invar, is left out too, as is their heat capacity.", "In our test the first-order coefficient in plain r²SCAN was 15% too low for Ti, and 11% for Cu.", "In our test of r²SCAN on magnetic metals, the mean coefficient was 1% too high for Fe, 18% too high for Co, 19% too low for Ni (against values from memory), and 2.4 times the measured one for Cr, which is near its Néel point.", "A mean coefficient is over the directions, and at one temperature unless a range is named. The bulk moduli are Reuss's bound. Those at 0 and 300 K are the static lattice's at those temperatures' volumes, so they have only the softening that comes from swelling. The modes are grouped by frequency, and their Grüneisen parameters are weighted by heat capacity. Those, the thermal pressures and any compliances are at the volume of 0 K with zero-point motion, and the mean coefficient is the thermal pressure over three times the modulus there.", "The remaining notes are on the crystal's structure and ground state.", "r²SCAN puts the magnetic metals Cr, Fe and Co too low in energy beside many of their compounds, so one that has been made can seem unstable, most of all where that element is among its competing phases.", "r²SCAN can give a metal moments that are too large, or that the real one lacks, and can choose the wrong order."], "caution": "Some of these results are doubtful; see the notes after them.", "values": {"mean_linear_expansion_at_300_K_1e-6_per_K": 12.8, "mean_linear_expansion_by_temperature_1e-6_per_K": {"100 K": 6.6, "200 K": 11.1, "300 K": 12.8, "400 K": 13.7, "500 K": 14.1, "700 K": 14.7, "1000 K": 15.1, "1300 K": null}, "mean_linear_expansion_from_300_to_1000_K_1e-6_per_K": 14.4, "fully_quasi_harmonic_expansion_at_300_K_1e-6_per_K": 13.8, "electrons_part_of_expansion_1e-6_per_K": 0.2, "mean_gruneisen_parameter_at_300_K": 2.09, "mean_frequency_by_third_of_the_modes_cm-1": {"lowest": 147, "middle": 227, "highest": 432}, "gruneisen_parameter_by_third_of_the_modes": {"lowest": 2.3, "middle": 2.1, "highest": 1.8}, "part_of_mean_expansion_by_third_of_the_modes_1e-6_per_K": {"lowest": 5.2, "middle": 4.4, "highest": 3.0}, "thermal_pressure_at_300_K_MPa_per_K": 7.7, "zero_point_swelling_percent_of_volume": 0.79, "volume_at_300_K_Å3_per_atom": 9.94, "density_at_300_K_g_per_cm3": 8.11, "static_bulk_modulus_GPa": 206, "bulk_modulus_at_0_K_GPa": 200, "bulk_modulus_at_300_K_GPa": 195, "heat_capacity_at_constant_pressure_at_300_K_J_per_K_mol_atoms": 22.5, "specific_heat_at_300_K_J_per_g_K": 0.463, "electrons_part_of_heat_capacity_J_per_K_mol_atoms": 0.6, "calculated_wavevectors": [{"at": "X", "modes_as_cm-1_and_gruneisen_parameter": [[76, 3.5], [95, 2.8], [95, 2.8], [108, 1.6], [108, 1.6], [117, 1.9], [121, 2.6], [121, 2.6], [137, 2.3], [137, 2.3], [142, 1.9], [142, 1.9], [146, 2.9], [146, 2.9], [148, 2.1], [149, 2.0], [150, 3.1], [155, 1.9], [160, 2.9], [162, 1.8], [175, 1.84], [177, 2.56], [177, 2.56], [178, 1.69], [180, 1.47], [188, 2.32], [190, 2.06], [190, 2.91], [198, 2.19], [198, 2.19], [198, 2.25], [198, 2.38], [201, 1.98], [202, 2.26], [202, 2.26], [207, 1.97], [207, 1.97], [211, 1.87], [211, 1.98], [213, 2.22], [213, 2.22], [216, 1.86], [230, 1.98], [231, 1.93], [232, 1.66], [232, 1.66], [235, 1.92], [240, 2.04], [240, 2.04], [241, 2.64], [246, 2.01], [246, 2.01], [247, 2.06], [253, 2.23], [253, 2.23], [260, 2.23], [261, 2.51], [261, 2.51], [269, 2.15], [275, 1.8], [275, 2.06], [275, 2.06], [297, 1.94], [298, 1.81], [298, 1.72], [312, 2.11], [315, 1.79], [315, 1.79], [319, 1.82], [430, 2.09], [449, 1.93], [449, 1.93], [453, 1.85], [462, 1.83], [472, 1.67], [529, 1.71], [533, 1.59], [533, 1.71], [533, 1.71], [544, 1.76], [544, 1.76], [552, 1.75], [552, 1.75], [560, 1.68], [561, 1.72], [564, 1.7], [564, 1.7]]}]}, "structure": {"cell": {"a": 10.435}, "sites": [["Mn", "4a", 0, 0, 0], ["Mn", "8c", 0.25, 0.25, 0.25], ["Co", "32f", 0.3833, 0.3833, 0.3833], ["Co", "48h", 0, 0.173, 0.173], ["B", "24e", 0.2702, 0, 0]], "relaxed_in": "r²SCAN", "starting_structure": "a calculated one from the Materials Project"}, "ground_state": {"method": "r²SCAN", "program": "dft", "energy_above_hull_meV_per_atom": 44, "magnetic_order": "ferromagnetic"}, "notes_on_the_results": {"notes": ["The wavevectors were chosen by the learned potential PET-OMat, which gives 13.0 × 10⁻⁶/K for the mean coefficient at 300 K, on a structure that the potential relaxed and DFT didn't. In our tests on smaller cells such a set typically missed a denser one's mean coefficient by 1%, and one time in ten by 4%.", "By 1300 K its mean length has changed by over 1.7%, beyond which this first-order theory isn't trusted. At face value, and if the crystal stays solid, its mean coefficient is 15.4 × 10⁻⁶/K at 1300 K, which isn't counted as a result.", "No mode at these wavevectors has a negative Grüneisen parameter.", "In DFT the crystal has no imaginary mode at the wavevectors that were calculated for these numbers, near the volume that zero-point motion gives it. The electrons are smeared by 0.25 eV, which can hide an instability that comes from states near the Fermi level. The crystal is stable throughout the zone in the learned potential PET-OMat, on a structure that the potential relaxed and DFT didn't.", "A separate calculation of its harmonic spectrum, by frozen waves, found no imaginary mode at its own wavevectors."]}, "run_times": {"this_property": ["The learned potential PET-OMat, relaxation, and quasi-harmonic phonons in supercells (29-atom unit cell): 3.1 min on 4 vCPUs (AMD EPYC).", "r²SCAN single point, 12 runs (29 atoms, 5×5×5 k-mesh, spin-polarised): 39 to 64 s each on 4 vCPUs, summing to 10 min.", "r²SCAN single point, 5 runs (58 atoms, 60 k-points, spin-polarised): 9 to 10 s each on one H100 GPU, summing to 47 s.", "r²SCAN single point, 11 runs (58 atoms, 60 k-points, spin-polarised): 3.8 to 11 min each on 16 vCPUs, summing to 79 min.", "Together these used 22 vCPU-hours and 47 s of an H100."]}}